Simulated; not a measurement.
{"material": "amorphous Ge₀.₇Ga₀.₃O₁.₈₅ on 4H-SiC", "family": "amorphous insulators on GaN and silicon carbide", "design": {"channel": "4H-SiC", "host": "Ge", "guest": "Ga", "share": 0.3, "nitrogen": 0}, "what": "one cell of amorphous Ge₀.₇Ga₀.₃O₁.₈₅", "formula": "Ga12Ge28O74", "method": "Quenched from the melt with the learned potential PET-MAD, which also gave the vibrations, and relaxed with its cell in r²SCAN (our DFT code). The gap with vibrations is from one snapshot, so its difference from the gap at rest is noisy. A gap is at Γ. It passes over one filled level for every 20 anions, and up to as many empty ones that are spread over fewer than ten atoms. The optical permittivity is from r²SCAN in VASP.", "check_against_measurements": {"summary": "Barriers for holes were compared with 18 photoemission values from three groups, mostly of simple oxides on GaN. A change of insulator within one group's values was 0.63 eV off, against 1.03 eV for predicting no change, but among the metal oxides alone it was hardly better than predicting no change. Barriers for electrons failed the same check (1.6 eV off, no better than no change), and oxynitrides, the interface's own dipole and the other properties are unchecked.", "properties": {"barrier for holes": {"bar": "missed, with an error in a change of 0.63 eV, where 0.5 was allowed and predicting no change gives 1.03", "least_change_taken_as_resolved": "0.65 eV"}}, "failed": {"barrier for electrons": "an error in a change of 1.63 eV, against a bar of 0.50 and 1.60 for predicting no change"}}, "known_limit": "Against 12 measured cases on GaN and SiC, ten of this method's conduction edges were within about 0.8 eV, as often high as low. MgO's was about 3 eV too low, and that of an oxide of Al and Ti 1.5 eV too high. So a change in the barrier for electrons between insulators was no better than predicting none.", "caveats": ["By our own rule, a cell is partly crystallised if its cations' strongest Bragg peak is over half a perfect crystal's. Glassy ones have 0.15 to 0.4 of it, and some lie between.", "The hybrid's gaps of these glasses can miss those of real films by about 2 eV either way. Silica's is 9.9 eV against a measured 8.9 (Afanas'ev and Stesmans, 2000), and MgO's barriers on GaN are 2.3 eV for holes and 0.1 for electrons, against a measured 1.2 and 2.8 (Supardan and colleagues, 2019)."], "quench_ps": 14.4, "partly_crystallised": false, "density_g_cm3": 3.949, "optical_permittivity_zz": 2.792, "gap_ev": {"r2scan": 3.301, "hse06": 4.507, "dielectric_dependent_pbe0": 6.392, "dielectric_dependent_pbe0_with_vibrations": 6.23}, "cations": {"Ga": {"anions_around": 4.333, "median_bond_angstrom": 1.884}, "Ge": {"anions_around": 4.107, "median_bond_angstrom": 1.753}}, "largest_force_left_ev_angstrom": 0.036, "structure_from_learned_potential": {"lattice_angstrom": [[11.967, 0.0, 0.0], [0.0, 11.967, 0.0], [0.0, 0.0, 11.967]], "sites_fractional": [["O", 0.8529, 0.5793, 0.6041], ["O", 0.4721, 0.0157, 0.4185], ["O", 0.9882, 0.9524, 0.7884], ["Ge", 0.5582, 0.3153, 0.2666], ["O", 0.7909, 0.6494, 0.0516], ["Ge", 0.6842, 0.71, 0.1297], ["Ge", 0.657, 0.3455, 0.9067], ["O", 0.6873, 0.2414, 0.5874], ["Ge", 0.4828, 0.9189, 0.3114], ["O", 0.7627, 0.6729, 0.81], ["O", 0.7944, 0.3797, 0.9217], ["O", 0.9122, 0.0483, 0.6043], ["O", 0.775, 0.8971, 0.8653], ["O", 0.6405, 0.3757, 0.3732], ["O", 0.2771, 0.148, 0.4595], ["Ge", 0.5193, 0.6982, 0.4803], ["Ga", 0.4992, 0.4593, 0.7852], ["Ge", 0.2744, 0.1334, 0.0934], ["O", 0.1702, 0.564, 0.9003], ["Ge", 0.3135, 0.5694, 0.8882], ["O", 0.0257, 0.2862, 0.9061], ["Ga", 0.5268, 0.91, 0.0543], ["Ga", 0.0171, 0.7828, 0.1113], ["Ge", 0.923, 0.3709, 0.8502], ["O", 0.6429, 0.6391, 0.5191], ["O", 0.5733, 0.4631, 0.9514], ["O", 0.3562, 0.4471, 0.8207], ["O", 0.4563, 0.7624, 0.5972], ["Ge", 0.0324, 0.5998, 0.8698], ["O", 0.8019, 0.619, 0.3352], ["O", 0.4175, 0.1327, 0.0566], ["O", 0.578, 0.6131, 0.1558], ["Ga", 0.9392, 0.6713, 0.3155], ["O", 0.0584, 0.0735, 0.3967], ["O", 0.1776, 0.8114, 0.126], ["O", 0.8759, 0.2146, 0.4966], ["Ge", 0.1753, 0.1544, 0.3569], ["O", 0.0763, 0.8795, 0.5776], ["Ga", 0.9197, 0.4318, 0.6149], ["O", 0.9484, 0.8186, 0.2468], ["O", 0.8799, 0.2489, 0.2705], ["Ga", 0.5674, 0.1943, 0.6882], ["O", 0.7022, 0.1157, 0.7472], ["O", 0.0492, 0.3784, 0.1323], ["O", 0.1166, 0.2872, 0.344], ["Ge", 0.9249, 0.081, 0.4538], ["Ge", 0.7584, 0.1688, 0.2385], ["Ga", 0.728, 0.0409, 0.8808], ["Ga", 0.8158, 0.1783, 0.6553], ["O", 0.8329, 0.1201, 0.9504], ["O", 0.9947, 0.6294, 0.1705], ["O", 0.0569, 0.4007, 0.5606], ["Ge", 0.4764, 0.7078, 0.7305], ["O", 0.7048, 0.1592, 0.3743], ["Ge", 0.5006, 0.1375, 0.9364], ["Ge", 0.7338, 0.2864, 0.4552], ["O", 0.3563, 0.887, 0.2425], ["O", 0.1842, 0.8363, 0.8918], ["O", 0.4622, 0.1542, 0.7999], ["O", 0.6147, 0.225, 0.9689], ["O", 0.4286, 0.5894, 0.4382], ["O", 0.716, 0.8116, 0.2237], ["O", 0.0037, 0.7184, 0.965], ["O", 0.3806, 0.5699, 0.0227], ["Ge", 0.9575, 0.9147, 0.6546], ["Ga", 0.8252, 0.9091, 0.2661], ["O", 0.2455, 0.1123, 0.235], ["O", 0.2604, 0.661, 0.2855], ["O", 0.9905, 0.4632, 0.3412], ["O", 0.2176, 0.0218, 0.0201], ["O", 0.5492, 0.5822, 0.7222], ["Ge", 0.896, 0.5557, 0.0875], ["O", 0.1592, 0.8616, 0.3646], ["Ga", 0.7599, 0.5621, 0.4669], ["O", 0.9578, 0.5069, 0.9644], ["Ge", 0.9443, 0.3738, 0.2336], ["O", 0.0264, 0.1481, 0.105], ["O", 0.9807, 0.9153, 0.0315], ["Ge", 0.4241, 0.1524, 0.4451], ["O", 0.8131, 0.0435, 0.1784], ["O", 0.0183, 0.6803, 0.4431], ["O", 0.2319, 0.6989, 0.5209], ["O", 0.8822, 0.3074, 0.7162], ["O", 0.5557, 0.9632, 0.1935], ["Ge", 0.2859, 0.6055, 0.4205], ["O", 0.4699, 0.2007, 0.5712], ["O", 0.5983, 0.3439, 0.7687], ["Ge", 0.2552, 0.8822, 0.0062], ["O", 0.2223, 0.2573, 0.0374], ["Ge", 0.5035, 0.5125, 0.078], ["O", 0.5832, 0.0128, 0.9505], ["O", 0.6267, 0.787, 0.0105], ["O", 0.998, 0.6975, 0.7588], ["O", 0.8446, 0.9725, 0.4026], ["O", 0.355, 0.6869, 0.8103], ["Ge", 0.1158, 0.7802, 0.4797], ["Ge", 0.1009, 0.409, 0.4251], ["Ge", 0.242, 0.803, 0.2613], ["Ga", 0.0324, 0.8555, 0.8919], ["O", 0.9768, 0.484, 0.7697], ["Ga", 0.9213, 0.0551, 0.0503], ["O", 0.8063, 0.414, 0.4975], ["O", 0.8498, 0.8171, 0.6311], ["O", 0.4517, 0.2354, 0.3253], ["O", 0.5612, 0.8079, 0.7959], ["O", 0.4855, 0.4043, 0.1733], ["O", 0.8369, 0.4473, 0.1636], ["Ge", 0.861, 0.6886, 0.7003], ["Ge", 0.6857, 0.786, 0.8664], ["O", 0.2315, 0.472, 0.4188], ["O", 0.3949, 0.853, 0.0095], ["Ge", 0.0765, 0.2673, 0.0416], ["O", 0.6524, 0.245, 0.1745], ["O", 0.5308, 0.7952, 0.3718]]}, "structure_after_r2scan": {"lattice_angstrom": [[11.942, -0.076, 0.118], [-0.076, 12.041, -0.25], [0.118, -0.25, 11.863]], "sites_fractional": [["O", 0.8558, 0.5814, 0.6033], ["O", 0.4736, 0.0223, 0.4221], ["O", 0.9956, 0.9541, 0.7955], ["Ge", 0.5569, 0.3138, 0.2675], ["O", 0.785, 0.6409, 0.0546], ["Ge", 0.6802, 0.7114, 0.1306], ["Ge", 0.6525, 0.348, 0.9079], ["O", 0.6846, 0.2397, 0.5889], ["Ge", 0.4839, 0.9206, 0.3151], ["O", 0.7693, 0.6773, 0.8112], ["O", 0.7904, 0.3811, 0.9234], ["O", 0.9176, 0.0518, 0.6094], ["O", 0.7759, 0.9028, 0.8606], ["O", 0.639, 0.3724, 0.3775], ["O", 0.2734, 0.1489, 0.4586], ["Ge", 0.5197, 0.6991, 0.48], ["Ga", 0.4987, 0.4577, 0.7834], ["Ge", 0.2683, 0.1308, 0.0871], ["O", 0.1686, 0.5615, 0.9006], ["Ge", 0.3125, 0.5622, 0.8936], ["O", 0.0233, 0.2875, 0.899], ["Ga", 0.5282, 0.9136, 0.0551], ["Ga", 0.0182, 0.7832, 0.1122], ["Ge", 0.9222, 0.3768, 0.8529], ["O", 0.6447, 0.6451, 0.5169], ["O", 0.5702, 0.4667, 0.9533], ["O", 0.3557, 0.4403, 0.8214], ["O", 0.4536, 0.7553, 0.6037], ["Ge", 0.0329, 0.5992, 0.869], ["O", 0.8031, 0.6131, 0.3363], ["O", 0.4142, 0.1299, 0.0577], ["O", 0.5663, 0.6229, 0.156], ["Ga", 0.9355, 0.6783, 0.3173], ["O", 0.0572, 0.0723, 0.393], ["O", 0.1805, 0.8101, 0.1226], ["O", 0.8745, 0.2127, 0.499], ["Ge", 0.1739, 0.155, 0.355], ["O", 0.0837, 0.8863, 0.5795], ["Ga", 0.9188, 0.4339, 0.6146], ["O", 0.947, 0.8214, 0.2488], ["O", 0.8776, 0.2483, 0.2668], ["Ga", 0.5644, 0.1943, 0.6879], ["O", 0.7027, 0.1202, 0.7498], ["O", 0.0496, 0.3751, 0.1289], ["O", 0.1179, 0.2861, 0.342], ["Ge", 0.9261, 0.08, 0.4577], ["Ge", 0.7565, 0.1657, 0.2366], ["Ga", 0.7284, 0.0455, 0.8803], ["Ga", 0.814, 0.1827, 0.656], ["O", 0.8304, 0.1213, 0.9602], ["O", 0.9925, 0.6304, 0.1709], ["O", 0.0576, 0.4076, 0.5583], ["Ge", 0.4795, 0.7013, 0.734], ["O", 0.7024, 0.1577, 0.3738], ["Ge", 0.4988, 0.1361, 0.9366], ["Ge", 0.7312, 0.2848, 0.4567], ["O", 0.3585, 0.8921, 0.243], ["O", 0.187, 0.8249, 0.887], ["O", 0.4621, 0.1469, 0.7992], ["O", 0.6077, 0.2308, 0.9705], ["O", 0.4311, 0.59, 0.4305], ["O", 0.7162, 0.8061, 0.2341], ["O", 0.0016, 0.7163, 0.9659], ["O", 0.3717, 0.5603, 0.0315], ["Ge", 0.9637, 0.9216, 0.6585], ["Ga", 0.8232, 0.9103, 0.2681], ["O", 0.2416, 0.1103, 0.2295], ["O", 0.2704, 0.6629, 0.276], ["O", 0.9898, 0.4611, 0.3405], ["O", 0.2181, 0.0155, 0.0107], ["O", 0.5533, 0.5772, 0.7209], ["Ge", 0.892, 0.5533, 0.0911], ["O", 0.1587, 0.86, 0.3604], ["Ga", 0.7604, 0.56, 0.469], ["O", 0.9577, 0.5049, 0.9651], ["Ge", 0.9421, 0.3723, 0.2304], ["O", 0.0312, 0.1453, 0.0953], ["O", 0.9819, 0.9119, 0.0322], ["Ge", 0.4208, 0.1571, 0.4466], ["O", 0.8143, 0.0389, 0.1794], ["O", 0.0169, 0.6862, 0.4435], ["O", 0.235, 0.7046, 0.5133], ["O", 0.88, 0.3133, 0.7158], ["O", 0.5623, 0.961, 0.1976], ["Ge", 0.2892, 0.6086, 0.4108], ["O", 0.4645, 0.2096, 0.5746], ["O", 0.596, 0.342, 0.7694], ["Ge", 0.2581, 0.8773, 0.0008], ["O", 0.2226, 0.2516, 0.0268], ["Ge", 0.498, 0.5124, 0.0831], ["O", 0.5833, 0.0151, 0.9513], ["O", 0.6338, 0.7925, 0.0134], ["O", 0.0051, 0.6998, 0.7596], ["O", 0.8412, 0.9733, 0.4077], ["O", 0.3613, 0.678, 0.8206], ["Ge", 0.1187, 0.7838, 0.4783], ["Ge", 0.101, 0.4116, 0.4206], ["Ge", 0.2466, 0.8028, 0.2566], ["Ga", 0.0359, 0.8498, 0.8893], ["O", 0.9763, 0.4873, 0.7687], ["Ga", 0.9218, 0.0505, 0.0486], ["O", 0.8038, 0.4126, 0.5002], ["O", 0.8587, 0.8195, 0.6337], ["O", 0.4471, 0.2373, 0.3263], ["O", 0.5638, 0.8045, 0.7991], ["O", 0.4904, 0.4048, 0.1769], ["O", 0.8354, 0.4426, 0.1627], ["Ge", 0.8689, 0.6933, 0.7001], ["Ge", 0.6893, 0.7895, 0.8665], ["O", 0.2307, 0.4769, 0.4076], ["O", 0.3983, 0.8514, 0.0081], ["Ge", 0.0762, 0.2649, 0.0324], ["O", 0.6502, 0.2379, 0.1747], ["O", 0.5243, 0.7997, 0.3779]]}, "run_times": ["r²SCAN and HSE06 on the channel's crystal in our DFT code (8 atoms): 8 s on 16 vCPUs (Intel Xeon).", "melt, quench and vibrations of the glass with PET-MAD, 6 runs (114 atoms): 1,743 to 1,894 s each on 4 vCPUs (AMD EPYC).", "r²SCAN relaxation of the glass in our DFT code, 6 runs (114 atoms): 150 to 1,273 s each on 16 vCPUs (Intel Xeon).", "levels of the glass in our DFT code, once with HSE06 and twice with dielectric-dependent PBE0, 6 runs (114 atoms): 797 to 2,028 s each on 16 vCPUs (AMD EPYC, Intel Xeon).", "melt and quench of the insulator on the channel with PET-MAD, 10 runs (294 atoms): 966 to 7,443 s each on 16 vCPUs (AMD EPYC, Intel Xeon).", "r²SCAN relaxation of the stack in our DFT code, 10 runs (390 atoms): 240 to 1,177 s each on 16 vCPUs (Intel Xeon)."]}